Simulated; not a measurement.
{"formula": "CaYPd6", "space_group": "P-6m2", "property": "electric field gradients and quadrupole couplings", "method": {"name": "r²SCAN", "program": "our DFT code", "known_error": "In our tests on 74 crystals, 83 quadrupole couplings of various elements lay typically 10% from the measured ones, and within 25% four times in five, though small ones can be far off."}, "notes": ["The gradients are for atoms at rest. Vzz is the tensor's principal value of largest size. A coupling is the size of eQVzz/h, for the isotope's tabulated quadrupole moment Q (Stone, IAEA, INDC(NDS)-0833, 2021). A site's number counts its element's sites in the structure's order."], "caution": "Some of these results are doubtful; see the notes after them.", "structure": {"cell": {"a": 5.854, "c": 4.663}, "sites": [["Ca", "1a", 0, 0, 0], ["Y", "1d", "1/3", "2/3", 0.5], ["Pd", "3j", 0.5051, 0.4949, 0], ["Pd", "3k", 0.8278, 0.1722, 0.5]], "relaxed_in": "r²SCAN", "starting_structure": "a calculated one from the Alexandria database"}, "values": {"sites": {"Ca": {"Vzz_1e21_V_per_m2": 0.14, "asymmetry": 0.0, "Vzz_axis": "along c", "isotope": "43Ca", "quadrupole_coupling_size_MHz": 0.134, "highest_NQR_line_MHz": 0.029}, "Y": {"Vzz_1e21_V_per_m2": -0.29, "asymmetry": 0.0}, "Pd1": {"Vzz_1e21_V_per_m2": -3.3, "asymmetry": 0.12, "isotope": "105Pd", "quadrupole_coupling_size_MHz": 52.6, "highest_NQR_line_MHz": 15.7}, "Pd2": {"Vzz_1e21_V_per_m2": -4.97, "asymmetry": 0.87, "isotope": "105Pd", "quadrupole_coupling_size_MHz": 79.2, "highest_NQR_line_MHz": 21.4}}}, "ground_state": {"method": "r²SCAN", "program": "our DFT code", "energy_above_hull_meV_per_atom": 54, "magnetic_order": "none"}, "notes_on_the_results": {"notes": ["The gradient at Pd1 and Pd2 is what is left of large parts that cancel. In our repeats of gradients over 0.3 × 10²¹ V/m² that passed our other checks, our DFT code's and VASP's sizes differed by over a quarter at 3 of 36 sites of Pd and 12 of 55 of Pt.", "At Y, Pd1 and Pd2, a coarser mesh of k-points may change the gradient by up to a quarter, or by 0.04 × 10²¹ V/m² where it is small.", "Where the asymmetry is near 1, Vzz's sign and axis say little."]}, "run_times": {"this_property": ["Our DFT code, r²SCAN single point with electric field gradients (8 atoms, 3,528 k-points): 27 s on 16 vCPUs (Intel Xeon).", "Our DFT code, r²SCAN single point with electric field gradients (8 atoms, 1,694 k-points): 39 s on 4 vCPUs (Intel Xeon).", "Together these used 9.8 vCPU-minutes."]}}